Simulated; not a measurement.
{"formula": "TiV2Ir", "space_group": "F-43m", "property": "Bader charges", "method": {"name": "r²SCAN, with Bader's analysis of the density", "program": "our DFT code", "known_error": "In our tests on over 100 crystals, our DFT code's and VASP's mean charges of an element differed by 0.01 e in the median, and by about 0.3 e at most, in perchlorates, where our DFT code's match a calculation with all the electrons."}, "notes": ["Sites are numbered by element in the order of the structure's list, and are given only where an element's atoms differ by 0.05 e or more.", "A Bader charge is not an oxidation state: in a salt it's usually smaller, and in an alloy it also counts how the atoms share the space.", "Our own script averages the atoms' charges, and gives any maximum of the density on a bond between two like atoms of a non-metal or metalloid to those atoms.", "Electrons between the atoms, as in an electride, count as an atom's unless the density has a maximum there.", "The values leave out spin–orbit coupling.", "The remaining notes are on the crystal's structure and ground state.", "r²SCAN can give a metal moments that are too large, or that the real one lacks, and can choose the wrong order."], "structure": {"cell": {"a": 6.093}, "sites": [["Ti", "4a", 0, 0, 0], ["V", "4b", 0.5, 0.5, 0.5], ["V", "4c", 0.25, 0.25, 0.25], ["Ir", "4d", 0.75, 0.75, 0.75]], "relaxed_in": "r²SCAN", "starting_structure": "a calculated one from the Open Quantum Materials Database"}, "values": {"mean_charges_e": {"Ti": 1.31, "V": 0.64, "Ir": -2.6}, "charges_of_unlike_sites_e": {"V1": 0.84, "V2": 0.44}, "mean_basin_volumes_Å3": {"Ti": 9.4, "V": 11.4, "Ir": 24.3}}, "ground_state": {"method": "r²SCAN", "program": "our DFT code", "energy_above_hull_meV_per_atom": 49, "magnetic_order": "ferrimagnetic"}, "notes_on_the_results": {"notes": ["The remaining notes are on the crystal's structure and ground state.", "Another structure of this formula, one from OQMD in space group Ama2, lies 7 meV per atom below the crystal."]}, "run_times": {"this_property": ["Our DFT code, r²SCAN single point with Bader charges (4 atoms, 16×16×16 k-mesh, spin-polarised): 1.8 min on 4 vCPUs (Intel Xeon)."]}}